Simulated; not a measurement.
{"formula": "Pt3Sn4", "space_group": "C2/m", "property": "orbital make-up of the electronic states", "method": {"name": "r²SCAN, with Löwdin's projections of the states", "program": "our DFT code", "known_error": "In our tests on 61 crystals, our DFT code and VASP agreed within 0.05 eV on a centre and 1 point on a share nine times in ten, but another choice of orbitals often changes a share by 10 to 60% of itself, and typically moves a centre by 0.1 eV, or by 0.3 for an early metal's d and 0.7 for a metal's p."}, "notes": ["Our DFT code projects the states on free atoms' orbitals, made orthogonal by Löwdin's method, and our own script averages over energy, so counts and shares are approximate.", "A shell's centre is the mean energy of the middle 80% of its filled states, over all its element's atoms, and its marks are the means around their 10% and 90% points. Its count includes its share of the bonds, so a formally empty shell has one too.", "Energies are from the Fermi level, and states are counted down to −12 eV, or −17 for Sn 5s and Sn 5p. A shell may have gaps between its marks, so its centre is a mean and needn't be a level. Weight in a distant band can pull a mark far out, and the centre too.", "Densities of states are of both spins, and are converged to about 5%, except beside narrow peaks and in dips. Those at the Fermi level are averaged over about 0.1 eV, so beside a steep edge they take in its tail.", "The rest of the states lies in shells that aren't named, such as most elements' outer s, or in no orbital, as between the atoms. Most metals' empty p shells aren't projected on, so their neighbours' counts and shares take in part of that weight.", "These states are calculated without spin–orbit coupling, which would split Pt 5d and Sn 5p."], "caution": "The crystal's structure or ground state is in some doubt; see the notes after the results.", "structure": {"cell": {"a": 12.731, "b": 4.206, "c": 5.666, "beta": 105.18}, "sites": [["Pt", "2a", 0, 0, 0], ["Pt", "4i", 0.2293, 0, 0.3191], ["Sn", "4i", 0.1716, 0, 0.82], ["Sn", "4i", 0.4297, 0, 0.6759]], "relaxed_in": "r²SCAN", "starting_structure": "a calculated one from the Alexandria database"}, "values": {"filled_shells": {"Pt 5d": {"electrons_per_atom": 9.0, "centre_eV": -3.75, "lower_mark_eV": -5.8, "upper_mark_eV": -1.9}, "Sn 5s": {"electrons_per_atom": 1.5, "centre_eV": -7.5, "lower_mark_eV": -10.2, "upper_mark_eV": -2.0}, "Sn 5p": {"electrons_per_atom": 2.5, "centre_eV": -3.76, "lower_mark_eV": -7.9, "upper_mark_eV": -0.7}}, "states_at_the_fermi_level_per_eV_per_atom": 0.3, "mean_states_per_eV_per_atom_in_ranges_from_the_fermi_level": {"−1.5 to 0 eV": 0.42, "−0.3 to 0 eV": 0.35, "0 to 0.3 eV": 0.29, "0 to 1.5 eV": 0.31}, "shares_at_the_fermi_level_percent": {"Sn 5p": 53, "Pt 5d": 28, "Sn 5s": 10, "the rest": 8}, "states_at_the_fermi_level_per_eV_per_atom_of_its_element": {"Pt 5d": 0.2, "Sn 5s": 0.055, "Sn 5p": 0.28}}, "ground_state": {"method": "r²SCAN", "program": "our DFT code", "energy_above_hull_meV_per_atom": 69, "magnetic_order": "none"}, "repeats": [{"of": "the analysis of the shells", "report": ["Our own script projected VASP's r²SCAN states of our DFT code's structure on free atoms' orbitals, made orthogonal by Löwdin's method, so counts and shares are approximate.", "Filled states per atom, of the shells that this analysis covers, with their centre, and in brackets their mean energies around the 10% and the 90% mark: Pt 5d, 9.0 electrons at −3.75 eV (−5.78 to −1.93); Sn 5s, 1.5 electrons at −7.47 eV (−10.19 to −1.96); Sn 5p, 2.5 electrons at −3.77 eV (−7.94 to −0.70).", "Energies are from the Fermi level, and states are counted down to −12 eV, or −17 for Sn 5s and Sn 5p. A shell may have gaps between its marks, and a little weight in a distant band can pull either one far out."]}, {"of": "the analysis of the Fermi level", "report": ["Our own script projected VASP's r²SCAN states of our DFT code's structure on free atoms' orbitals, made orthogonal by Löwdin's method, so counts and shares are approximate.", "States at the Fermi level, per eV and per atom of each element: Pt 5d 0.192, Sn 5s 0.055 and Sn 5p 0.276. So the states there are 28% Pt 5d, 11% Sn 5s, 53% Sn 5p and 9% in other orbitals.", "All the states, of both spins, per eV and atom: 0.297 at the Fermi level. Below it they average 0.351 over 0.3 eV and 0.421 over 1.5 eV, and above it 0.289 and 0.315.", "Within 1.5 eV of the Fermi level, and averaged over about 0.1 eV, that density is highest (0.53) at the lower end of that range. It is lowest (0.28) at +0.55 eV."]}], "notes_on_the_results": {"notes": ["Within 1.5 eV of the Fermi level the density of states, per eV and atom and averaged over about 0.1 eV, is highest (0.53) at the lower end of that range. Within 1.5 eV of the Fermi level it is lowest (0.28) at +0.55 eV.", "The remaining notes are on the crystal's structure and ground state.", "Another structure of this formula, one from Alexandria in space group R-3m, lies 54 meV per atom below the crystal."]}, "run_times": {"this_property": ["Our DFT code, r²SCAN single point with density of states (7 atoms, 567 k-points, 3,468-point k-mesh for the density of states): 41 s on 16 vCPUs (AMD EPYC)."]}}